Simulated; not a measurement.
{"material": "A free film of cubic P-43m (the rhombohedral R3m phase before any strain) ZrO2 with (111) faces, 5 layers of cations thick, with its lattice free, bare", "series": ["A free film of cubic P-43m (the rhombohedral R3m phase before any strain) ZrO2 with (111) faces, 5 layers of cations thick, bare. What changes is the strain.", "A free film of ZrO2 with faces that come from the fluorite cube's {111}, 5 layers of cations thick, with its lattice free, bare. What changes is the phase and its face.", "A free film of a compound in the phase cubic P-43m (the rhombohedral R3m phase before any strain) with (111) faces, 5 layers of cations thick, with its lattice free, bare. What changes is the compound."], "method": "Plane-wave PAW DFT in VASP 6.6.1, with static nuclei and a 600 eV cutoff, on a neutral periodic film of Zr20O40 with 14 Å of vacuum and a dipole correction. It was cut from the crystal's r²SCAN+rVV10 structure (indexed on a cell of 5.104, 5.104 and 5.104 Å at 90.0°, 90.0° and 90.0°), with a face of 7.218 × 7.218 Å at 60.0°. Energies are on a 1×2 k-mesh that is shifted off Γ. Levels are on a 2×2 one with Γ, which can miss a band's edge, and so are HSE06's energies, as differences from r²SCAN+rVV10's. One-shot HSE06 is HSE06's energy and levels on r²SCAN+rVV10's orbitals, without self-consistency. There is no vibrational energy, substrate or electrode. It began as the film that was found at that lattice with the help of the learned potential PET-MAD, whose search is in its own record, and r²SCAN+rVV10 then relaxed its atoms and its face's cell, with steps from PET-MAD. Areas are those before that, and its bonds are compared with the crystal's with that strain undone. It was held to the symmetry that it was cut with. The other functionals' values are single points on that structure and on its crystal's. By our own marks, a film keeps its phase if at most a twentieth of its middle layers' bonds break, as few are new, and as vectors they lie within 0.11 Å of the crystal's on average. A bond that moves by over 1.2 Å counts as broken.", "known_errors": ["r²SCAN+rVV10's bare surface energies, as means over Wulff shapes, against 17 measured on oxides, nearly all by calorimetry on powders: 28% off on average (our mark is 25%), and 7 are too large in size; the changes between them are 79% off (mark 50%), and 37 of 49 go the right way. This missed our marks. The measurements disagree too: monoclinic ZrO2 has 3.45 J/m² by its heat of solution (Radha et al., 2009), and 1.93 by that of adsorbing water (Drazin and Castro, 2015).", "r²SCAN+rVV10's shifts of the outer atoms, against 18 from diffraction on TiO2, Al2O3, MgO and ZnO: 64% off on average (our mark is 40%), and 12 are too large in size; 16 of 18 have the right sign. This missed our marks.", "The crystals' ionisation energies in HSE06, one-shot or self-consistent, against 9 from photoemission on oxides and GaN: 7% off on average (our mark is 10%), and 3 are too large in size; the changes between them are 71% off (mark 50%), and 24 of 27 go the right way. This missed our marks.", "A search with twice the effort, from another seed, found a lower form, by over 0.02 J/m², in 0 of 40 bare films that keep their phase. The largest gain was 0.00 J/m², or 0% of their mean surface energy.", "The records give the forms so found, but a film with no such start may have missed as much.", "In PBEsol, Quantum ESPRESSO's energies for each area differ from VASP's by 1.1% on average, in 82 of our bare films.", "On average over the 319 of our bare ZrO2 films that had both, one-shot HSE06 differs from self-consistent HSE06 by 0.2% in the energy for each area, +0.05 eV (+0.6%) in the ionisation energy and +0.12 eV (+2.4%) in the gap."], "thickness_at_the_crystal's_density_nm": 1.47, "r²SCAN+rVV10_phase": "Of the 64 bonds that its middle has as cut, it has broken 0, and it has made 0 new. As vectors they lie 0.06 Å from the crystal's. The coordination there is 7.4. So it keeps its phase, but only while its symmetry is held.", "energies": {"about": "The film's energy over that of its crystal, for the area of its two faces, so it's their mean.", "surface_energy_J_per_m2": {"r²SCAN+rVV10": 1.255, "r²SCAN": 1.052, "PBEsol": 0.974, "LDA": 1.129, "one-shot HSE06": 0.931, "spread_as_percent_of_the_main_value": 26}, "the_compound's_usual_phase": "monoclinic (P2₁/c)", "the_film's_energy_over_that_phase's_crystal_meV_per_cation": {"r²SCAN+rVV10": 441.9, "r²SCAN": 408.6, "PBEsol": 374.4, "LDA": 382.9, "one-shot HSE06": 388.8}, "its_own_crystal's_part_of_that_meV_per_cation": {"r²SCAN+rVV10": 88.4, "r²SCAN": 112.2, "PBEsol": 100.1, "LDA": 65.1, "one-shot HSE06": 126.6}}, "r²SCAN+rVV10_stress": {"principal_strains_percent": [-2.59, -2.59], "energy_gained_by_freeing_the_lattice_meV_per_cation": 38.7}, "levels_eV": {"the_top's_vacuum_over_the_bottom's": {"r²SCAN+rVV10": 0.1, "r²SCAN": 0.1, "PBEsol": 0.09, "LDA": 0.09}, "about_the_edges": "Against the vacuum beside each face. The film's own edges are its last filled and first empty levels, wherever in the film they lie. The crystal's edges are those of the bulk, placed by the mean potential at the middle layers' cations, so they leave out surface states and confinement.", "the_film's_own_edges": {"r²SCAN+rVV10": {"top": {"ionisation_energy": 7.4, "electron_affinity": 3.12}, "bottom": {"ionisation_energy": 7.29, "electron_affinity": 3.01}, "gap": 4.28}, "one-shot HSE06": {"top": {"ionisation_energy": 8.15, "electron_affinity": 2.62}, "bottom": {"ionisation_energy": 8.05, "electron_affinity": 2.51}, "gap": 5.53}}, "the_crystal's_edges": {"r²SCAN+rVV10": {"top": {"ionisation_energy": 7.77, "electron_affinity": 3.15}, "bottom": {"ionisation_energy": 7.66, "electron_affinity": 3.04}, "gap": 4.62}, "one-shot HSE06": {"top": {"ionisation_energy": 8.49, "electron_affinity": 2.64}, "bottom": {"ionisation_energy": 8.39, "electron_affinity": 2.54}, "gap": 5.85}}}, "r²SCAN+rVV10_structure": {"about": "Coordinations are Hoppe's effective ones, with their weighted bond lengths. An anion's charge is Bader's, with its hydrogens'. A face's anions are those down to 1.2 Å under its outer layer of cations.", "space_group_within_0.05_A": "P3m1", "its_cut_leaves_two_like_faces": false, "the_crystal": {"coordination": 7.2, "bond_A": 2.178, "bader_charge_e": 2.7, "anions": ["8 O on 4 cations at 2.22 Å, -1.35 e"]}, "layers_of_cations_from_the_top": {"coordination": [6.7, 7.4, 7.4, 7.5, 6.7], "bond_A": [2.171, 2.167, 2.169, 2.17, 2.175], "bader_charge_e": [2.68, 2.7, 2.7, 2.7, 2.68]}, "spacings_between_them_A": [2.992, 3.051, 3.049, 2.999], "their_changes_from_the_crystal's_percent": [1.5, 3.5, 3.5, 1.8], "each_face's_anions_and_any_foreign_ones_inside": {"top": ["4 O on 3 cations at 2.19 Å, -1.34 e", "4 O on 4 cations at 2.19 Å, -1.35 e"], "bottom": ["4 O on 3 cations at 2.19 Å, -1.34 e", "4 O on 4 cations at 2.19 Å, -1.35 e"]}, "cell_A": [[7.031, 0.0, 0.0], [3.516, 6.089, 0.0], [0.0, 0.0, 27.9]], "fractional_positions": {"O": "0.6667 0.6667 0.7487; 0.1585 0.1585 0.7441; 0.1585 0.6830 0.7441; 0.6830 0.1585 0.7441; 0.3333 0.3333 0.6945; 0.8218 0.8218 0.6855; 0.8218 0.3563 0.6855; 0.3563 0.8218 0.6855; 0.0000 0.0000 0.6410; 0.4881 0.4881 0.6348; 0.4881 0.0237 0.6348; 0.0237 0.4881 0.6348; 0.6667 0.6667 0.5890; 0.1532 0.1532 0.5778; 0.1532 0.6935 0.5778; 0.6935 0.1532 0.5778; 0.3333 0.3333 0.5323; 0.8203 0.8203 0.5251; 0.8203 0.3593 0.5251; 0.3593 0.8203 0.5251; 0.0000 0.0000 0.4793; 0.4855 0.4855 0.4686; 0.4855 0.0289 0.4686; 0.0289 0.4855 0.4686; 0.6667 0.6667 0.4222; 0.1548 0.1548 0.4160; 0.1548 0.6904 0.4160; 0.6904 0.1548 0.4160; 0.3333 0.3333 0.3682; 0.8209 0.8209 0.3597; 0.8209 0.3583 0.3597; 0.3583 0.8209 0.3597; 0.0000 0.0000 0.3140; 0.4896 0.4896 0.3089; 0.4896 0.0209 0.3089; 0.0209 0.4896 0.3089; 0.6667 0.6667 0.2561; 0.1576 0.1576 0.2513; 0.1576 0.6848 0.2513; 0.6848 0.1576 0.2513", "Zr": "0.0000 0.0000 0.7166; 0.9975 0.5013 0.7151; 0.5013 0.9975 0.7151; 0.5013 0.5013 0.7151; 0.3329 0.8335 0.6087; 0.8335 0.3329 0.6087; 0.8335 0.8335 0.6087; 0.3333 0.3333 0.6068; 0.6675 0.1662 0.4998; 0.1662 0.6675 0.4998; 0.1662 0.1662 0.4998; 0.6667 0.6667 0.4963; 0.0016 0.4992 0.3903; 0.4992 0.0016 0.3903; 0.4992 0.4992 0.3903; 0.0000 0.0000 0.3878; 0.3315 0.8342 0.2824; 0.8342 0.3315 0.2824; 0.8342 0.8342 0.2824; 0.3333 0.3333 0.2814"}}, "run_times": ["a crystal's r²SCAN+rVV10 relaxation in VASP, with steps from PET-MAD (12 atoms): 446 s on 8 vCPUs (Intel Xeon).", "a search of the faces with the learned potential PET-MAD, 2 runs (60 atoms): 447 to 565 s each on 16 vCPUs (AMD EPYC, Intel Xeon).", "a film's r²SCAN+rVV10 relaxation in VASP, with steps from PET-MAD, 6 runs (60 atoms): 606 to 3,232 s each on 16 vCPUs (AMD EPYC).", "relaxations with the learned potential PET-MAD (60 atoms): 93 s on 8 vCPUs (AMD EPYC).", "a film's single points in VASP, in r²SCAN+rVV10, r²SCAN, PBEsol and the LDA, with Bader's charges by critic2 (60 atoms): 1,275 s on 16 vCPUs (Intel Xeon).", "a film's one-shot HSE06 single point in VASP, after one in r²SCAN+rVV10 (60 atoms): 1,526 s on 16 vCPUs (AMD EPYC).", "a crystal's single points in VASP, in r²SCAN+rVV10, r²SCAN, PBEsol and the LDA, with Bader's charges by critic2 (12 atoms): 207 s on 8 vCPUs (AMD EPYC).", "a crystal's one-shot HSE06 single point in VASP, after one in r²SCAN+rVV10, 3 runs (12 atoms): 183 to 274 s each on 8 vCPUs (AMD EPYC).", "a crystal's single points in VASP, in r²SCAN+rVV10, r²SCAN, PBEsol and the LDA, with Bader's charges by critic2, 2 runs (12 atoms): 179 to 196 s each on 16 vCPUs (AMD EPYC).", "a crystal's r²SCAN+rVV10 relaxation in VASP, with steps from PET-MAD (12 atoms): 274 s on 16 vCPUs (AMD EPYC)."]}